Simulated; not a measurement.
{"formula": "Ca2MnCrN4", "space_group": "Pmmn", "property": "relaxed structure and formation energy", "method": {"name": "r²SCAN", "program": "dft", "known_error": "On magnetic metals in our tests, it missed measured formation enthalpies by 0.08 eV per atom and volumes by 2% on average. Its competing phases and elements may have used any of our builds. Put on one zero, their energies agreed within 0.13 meV per atom in nine of ten, but about one magnetic run in fifty ended in another state."}, "notes": ["A learned potential took the relaxation's first steps, and DFT finished it. No distortion of lower symmetry was looked for, except any that an order of spins or orbitals brings, so the crystal may be unstable against one.", "The hull is built from a list of measured and predicted phases of these elements, in the same method. Most of those were relaxed by a learned potential and then loosely by DFT, which in a few left the potential's cell as it was.", "In our tests the cohesive energies of 22 transition metals missed by 0.4 eV per atom on average, and a compound carries its elements' errors in proportion.", "A label such as N1 counts that element's sites, in the structure's order.", "Our list of phases has no other structure of this formula, so none was compared.", "r²SCAN can give a metal moments that are too large, or that the real one lacks, and can choose the wrong order."], "caution": "Some of these results are doubtful; see the notes after them.", "structure": {"origin_choice": 2, "cell": {"a": 5.526, "b": 6.746, "c": 5.696}, "sites": [["Ca", "4e", 0.25, 0.497, 0.2302], ["Mn", "2a", 0.25, 0.25, 0.7675], ["Cr", "2b", 0.25, 0.75, 0.7974], ["N", "4e", 0.25, 0.5273, 0.6423], ["N", "4f", -0.0051, 0.25, 1.0107]], "relaxed_in": "r²SCAN", "before_relaxation": {"source": "a calculated one from the Alexandria database", "space_group": "Pmmn", "origin_choice": 2, "cell": {"a": 5.439, "b": 6.598, "c": 5.749}, "sites": [["Ca", "4e", 0.25, 0.5001, 0.2437], ["Mn", "2a", 0.25, 0.25, 0.7963], ["Cr", "2b", 0.25, 0.75, 0.8018], ["N", "4e", 0.25, 0.5012, 0.6586], ["N", "4f", 0, 0.25, 0.9978]]}}, "values": {"formation_energy_eV_per_atom": -0.933, "energy_above_hull_meV_per_atom": 81, "cohesive_energy_eV_per_atom": 4.69, "band_gap_eV": 0.0, "states_at_fermi_level_per_eV_per_atom": 0.05, "unenhanced_sommerfeld_coefficient_mJ_per_K2_per_mol_of_atoms": 0.12, "density_g_per_cm3": 3.8, "volume_Å3_per_atom": 13.27, "magnetic_order": "antiferromagnetic", "kind_of_order_is_decided_in_this_method": true, "net_moment_μB_per_formula_unit": 0.0, "dimensions_of_bonding": 3, "is_polar": false, "nearest_neighbours_Å": {"Cr–N": 1.74, "Mn–N": 1.98, "Ca–N": 2.36}, "neighbours": {"Ca": "7 N at 2.36 to 2.86 Å [1 more N at 3.35 Å]", "Mn": "4 N (2 at 1.98 and 2 at 2.00 Å) [MnN₄, with angles of 91, 104 and 138°]", "Cr": "4 N at 1.74 Å [CrN₄ tetrahedron, angles 102 to 119°]", "N1": "1 Cr at 1.74 Å, 1 Mn at 2.00 Å (Cr–N–Mn 129°) and 3 Ca (1 at 2.36 and 2 at 2.86 Å)", "N2": "1 Cr at 1.74 Å, 1 Mn at 1.98 Å (Cr–N–Mn 174°) and 4 Ca (2 at 2.52 and 2 at 2.57 Å)"}, "shortest_distances_of_other_pairs_Å": {"Ca–Cr": 3.0, "Ca–Mn": 3.12, "Ca–Ca": 3.33, "Mn–Cr": 3.38}, "lowest_mixture_of_other_formulas": [{"formula": "Ca2CrN3", "space_group": "P-1", "share_of_atoms": 0.75, "formation_energy_eV_per_atom": -1.155}, {"formula": "MnN", "space_group": "Fm-3m", "share_of_atoms": 0.25, "formation_energy_eV_per_atom": -0.587, "structure_is_from": "the Materials Project"}], "energy_above_that_mixture_meV_per_atom": 81}, "notes_on_the_results": {"notes": ["The states at the Fermi level are averaged over about 0.1 eV. Its bands overlap so little that this average may be what gives it most of them, so they and the Sommerfeld coefficient are only rough.", "In a separate calculation of its elastic constants at 0 K, a strain lowered the structure's energy, so it came out mechanically unstable. These values are for it undistorted.", "Through its 7 N, Ca shares edges with 6 Ca, 3 Mn and 3 Cr, and corners with 6 Ca, 1 Mn and 1 Cr. Through its 4 N, Mn shares edges with 6 Ca, and corners with 2 Ca and 4 Cr. Through its 4 N, Cr shares edges with 6 Ca, and corners with 2 Ca and 4 Mn.", "The formation energy is relative to fcc Ca, antiferromagnetic δ-Mn (lower in r²SCAN than its usual form), antiferromagnetic bcc Cr and N₂ molecules.", "Any gap is under 0.05 eV, as the valence and conduction bands touch or nearly do. They are at most 0.04 eV apart.", "Its bands, in r²SCAN, touch or overlap only slightly, and that functional can close a real gap."]}, "run_times": {"relaxation_and_ground_state": ["The learned potential PET-OMat, first guess at the structure, which DFT may not use (16 atoms): 7 s on 4 vCPUs (Intel Xeon).", "r²SCAN single point, 3 runs (16 atoms, spin-polarised): from 23 s (72 k-points, light settings) to 3.0 min (48 k-points) on 4 vCPUs (AMD EPYC), summing to 4.1 min.", "r²SCAN single point, 2 runs (spin-polarised, light settings): 13 s (32 atoms, 36 k-points) and 15 s (16 atoms, 150 k-points) on 16 vCPUs (AMD EPYC).", "r²SCAN relaxation, 3 runs (16 atoms, spin-polarised): from 20 s (200 k-points, 2 steps) to 39 s (200 k-points, 10 steps) on 16 vCPUs (AMD EPYC), summing to 83 s.", "r²SCAN single point, 20 runs (spin-polarised): from 10 s (32 atoms, 36 k-points, light settings) to 28 s (16 atoms, 420 k-points) on 16 vCPUs (AMD EPYC), summing to 4.6 min.", "r²SCAN single point, 6 runs (16 atoms, spin-polarised, light settings): from 16 s (64 k-points) to 27 s (72 k-points) on 4 vCPUs (AMD EPYC), summing to 2.1 min.", "r²SCAN single point with band energies, 3 runs (16 atoms, 420 k-points, spin-polarised): from 30 s (bands at 10 k-points) to 50 s (bands at 206 k-points) on 16 vCPUs (AMD EPYC), summing to 1.9 min.", "Together these used 2.6 vCPU-hours."]}}